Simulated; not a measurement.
{"formula": "Sc3I7Br", "space_group": "P3m1", "property": "Bader charges", "method": {"name": "r²SCAN+rVV10, with Bader's analysis of the density", "program": "our DFT code", "known_error": "In our tests on over 100 crystals, our DFT code's and VASP's mean charges of an element differed by 0.01 e in the median, and by about 0.3 e at most, in perchlorates, where our DFT code's match a calculation with all the electrons."}, "notes": ["A Bader charge is not an oxidation state: in a salt it's usually smaller, and in an alloy it also counts how the atoms share the space.", "Our own script averages the atoms' charges, and gives any maximum of the density on a bond between two like atoms of a non-metal or metalloid to those atoms.", "Electrons between the atoms, as in an electride, count as an atom's unless the density has a maximum there.", "The values leave out spin–orbit coupling.", "The remaining notes are on the crystal's structure and ground state.", "Without a U, r²SCAN+rVV10 can turn an insulating oxide or halide with moments into a metal.", "r²SCAN+rVV10 can give a metal moments that are too large, or that the real one lacks, and can choose the wrong order."], "caution": "The crystal's structure or ground state is in some doubt; see the notes after the results.", "values": {"mean_charges_e": {"Sc": 1.73, "I": -0.64, "Br": -0.74}, "mean_basin_volumes_Å3": {"Sc": 11.8, "I": 45.3, "Br": 36.0}}, "structure": {"cell": {"a": 8.14, "c": 6.771}, "sites": [["Sc", "3d", 0.169, 0.831, 0], ["I", "1a", 0, 0, 0.2555], ["I", "3d", 0.4988, 0.5012, 0.2508], ["I", "3d", 0.8337, 0.1663, 0.7544], ["Br", "1b", "1/3", "2/3", 0.777]], "relaxed_in": "r²SCAN+rVV10", "starting_structure": "a calculated one from the Alexandria database"}, "ground_state": {"method": "r²SCAN+rVV10", "program": "our DFT code", "energy_above_hull_meV_per_atom": 15, "magnetic_order": "ferromagnetic", "kind_of_order_is_decided_in_this_method": false}, "notes_on_the_results": {"notes": ["The remaining notes are on the crystal's structure and ground state.", "The magnetic order is undecided, since the lowest states are too close to rank with confidence.", "The ground state's Fermi level lies about 0.2 eV above a gap of about 1.8 eV, with 1 electron between them for every 11 atoms."]}, "run_times": {"this_property": ["Our DFT code, r²SCAN+rVV10 single point with Bader charges (11 atoms, 288 k-points, spin-polarised): 1.8 min on 16 vCPUs (Intel Xeon)."]}}